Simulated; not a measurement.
{"formula": "Cs3Ag2F7", "space_group": "I4/mmm", "property": "magnetic ground state among collinear orders", "method": {"name": "r²SCAN", "program": "dft", "known_error": "On oxides and halides that come out as metals without a U in our tests, it told rightly whether a magnet has a net moment or is an antiferromagnet in 25 of 44, and gave moments to 32 of 38 that have no magnetic order. Its competing phases and elements may have used any of our builds. Put on one zero, their energies agreed within 0.13 meV per atom in nine of ten, but about one magnetic run in fifty ended in another state."}, "caution": "Some of these results are doubtful; see the notes after them.", "values": {"magnetic_order": "none", "kind_of_order_is_decided_in_this_method": true, "net_moment_μB_per_formula_unit": 0.0}, "structure": {"cell": {"a": 4.452, "c": 23.277}, "sites": [["Cs", "2a", 0, 0, 0], ["Cs", "4e", 0, 0, 0.184], ["Ag", "4e", 0, 0, 0.4067], ["F", "2b", 0, 0, 0.5], ["F", "4e", 0, 0, 0.3129], ["F", "8g", 0, 0.5, 0.093]], "relaxed_in": "r²SCAN", "starting_structure": "a calculated one from the Alexandria database"}, "ground_state": {"method": "r²SCAN", "program": "dft", "energy_above_hull_meV_per_atom": 14}, "notes_on_the_results": {"notes": ["The crystal lies 14 meV per atom above another structure of this formula, one built by analogy with a form of K₃Ag₂F₇, in space group Ccce.", "No lower state came from starting with parallel or opposed spins. The first, coarse run had moments, which died in the relaxation.", "By the formula's charges, there are holes on its Ag or its anions, which r²SCAN may spread too far. So the real crystal may have moments or a gap, as most other salts with such holes do in our calculations."]}}